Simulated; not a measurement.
{"formula": "Tl2Cu2ThTe4", "space_group": "C2/m", "property": "Bader charges", "method": {"name": "r²SCAN+rVV10, with Bader's analysis of the density", "program": "our DFT code", "known_error": "In our tests on over 100 crystals, our DFT code's and VASP's mean charges of an element differed by 0.01 e in the median, and by about 0.3 e at most, in perchlorates, where our DFT code's match a calculation with all the electrons."}, "notes": ["Sites are numbered by element in the order of the structure's list, and are given only where an element's atoms differ by 0.05 e or more.", "A Bader charge is not an oxidation state: in a salt it's usually smaller, and in an alloy it also counts how the atoms share the space.", "Our own script averages the atoms' charges, and gives any maximum of the density on a bond between two like atoms of a non-metal or metalloid to those atoms.", "The values leave out spin–orbit coupling.", "The remaining notes are on the crystal's structure and ground state.", "r²SCAN+rVV10 puts Cu's and Ag's filled d levels too high, so such a compound's gap is typically 0.6 to 1.1 eV too narrow, and can close."], "values": {"mean_charges_e": {"Tl": 0.5, "Cu": 0.19, "Th": 1.99, "Te": -0.84}, "charges_of_unlike_sites_e": {"Te1": -0.76, "Te2": -0.92}, "mean_basin_volumes_Å3": {"Tl": 31.8, "Cu": 15.7, "Th": 23.2, "Te": 37.6}}, "structure": {"cell": {"a": 15.745, "b": 4.329, "c": 8.372, "beta": 109.65}, "sites": [["Tl", "4i", 0.1382, 0, 0.5631], ["Cu", "4i", 0.3147, 0, 0.0034], ["Th", "2a", 0, 0, 0], ["Te", "4i", 0.2071, 0, 0.1919], ["Te", "4i", 0.4738, 0, 0.2468]], "relaxed_in": "r²SCAN+rVV10", "starting_structure": "a calculated one from the Alexandria database"}, "ground_state": {"method": "r²SCAN+rVV10", "program": "our DFT code", "energy_above_hull_meV_per_atom": 15, "magnetic_order": "none"}, "run_times": {"this_property": ["Our DFT code, r²SCAN+rVV10 single point with Bader charges (9 atoms, 144 k-points): 58 s on 4 vCPUs (Intel Xeon)."]}}